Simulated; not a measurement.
{"formula": "Ag6RhF8", "space_group": "R-3m", "property": "Bader charges", "method": {"name": "r²SCAN, with Bader's analysis of the density", "program": "our DFT code", "known_error": "In our tests on over 100 crystals, our DFT code's and VASP's mean charges of an element differed by 0.01 e in the median, and by about 0.3 e at most, in perchlorates, where our DFT code's match a calculation with all the electrons."}, "notes": ["Sites are numbered by element in the order of the structure's list, and are given only where an element's atoms differ by 0.05 e or more.", "A Bader charge is not an oxidation state: in a salt it's usually smaller, and in an alloy it also counts how the atoms share the space.", "Our own script averages the atoms' charges, and gives any maximum of the density on a bond between two like atoms of a non-metal or metalloid to those atoms.", "Electrons between the atoms, as in an electride, count as an atom's unless the density has a maximum there."], "values": {"mean_charges_e": {"Ag": 0.61, "Rh": 1.71, "F": -0.67}, "charges_of_unlike_sites_e": {"F1": -0.73, "F2": -0.65}, "mean_basin_volumes_Å3": {"Ag": 17.8, "Rh": 11.5, "F": 11.8}}, "structure": {"cell": {"a": 6.937, "c": 15.284}, "sites": [["Ag", "18h", 0.1464, 0.8536, 0.4298], ["Rh", "3a", 0, 0, 0], ["F", "6c", 0, 0, 0.3158], ["F", "18h", 0.1276, 0.8724, 0.9199]], "relaxed_in": "r²SCAN", "starting_structure": "a calculated one from the Alexandria database"}, "ground_state": {"method": "r²SCAN", "program": "our DFT code", "energy_above_hull_meV_per_atom": 77, "magnetic_order": "none"}, "notes_on_the_results": {"notes": ["The remaining notes are on the crystal's structure and ground state.", "The ground state's Fermi level lies about 0.3 eV below a gap of about 1.4 eV, with 1 hole between them for every 15 atoms."]}, "run_times": {"this_property": ["Our DFT code, r²SCAN single point with Bader charges (15 atoms, 484 k-points): 7 s on 16 vCPUs (AMD EPYC)."]}}